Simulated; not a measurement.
{"formula": "ZrTi3Au4", "space_group": "P4mm", "property": "Bader charges", "method": {"name": "r²SCAN, with Bader's analysis of the density", "program": "our DFT code", "known_error": "In our tests on over 100 crystals, our DFT code's and VASP's mean charges of an element differed by 0.01 e in the median, and by about 0.3 e at most, in perchlorates, where our DFT code's match a calculation with all the electrons."}, "notes": ["A Bader charge is not an oxidation state: in a salt it's usually smaller, and in an alloy it also counts how the atoms share the space.", "Our own script averages the atoms' charges, and gives any maximum of the density on a bond between two like atoms of a non-metal or metalloid to those atoms.", "Electrons between the atoms, as in an electride, count as an atom's unless the density has a maximum there.", "The values leave out spin–orbit coupling."], "structure": {"cell": {"a": 4.789, "c": 6.153}, "sites": [["Zr", "1a", 0, 0, 0], ["Ti", "1b", 0.5, 0.5, 0.0074], ["Ti", "2c", 0.5, 0, 0.2839], ["Au", "1a", 0, 0, 0.498], ["Au", "1b", 0.5, 0.5, 0.5008], ["Au", "2c", 0.5, 0, 0.7694]], "relaxed_in": "r²SCAN", "starting_structure": "a calculated one from the Open Quantum Materials Database"}, "values": {"mean_charges_e": {"Zr": 1.06, "Ti": 1.02, "Au": -1.03}, "mean_basin_volumes_Å3": {"Zr": 16.2, "Ti": 12.7, "Au": 21.7}}, "ground_state": {"method": "r²SCAN", "program": "our DFT code", "energy_above_hull_meV_per_atom": 40, "magnetic_order": "none"}, "run_times": {"this_property": ["Our DFT code, r²SCAN single point with Bader charges (8 atoms, 640 k-points): 52 s on 4 vCPUs (AMD EPYC)."]}}